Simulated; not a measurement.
{"formula": "CsSrNp2O7", "space_group": "P4/mmm", "property": "band gap", "method": {"name": "HSE06, without phonons or spin–orbit coupling", "program": "dft", "known_error": "We have no test on such magnets, and in our tests on four magnetic dioxides of actinides HSE06 missed the measured gap by 0.3 eV on average."}, "notes": ["The least direct gap is taken within one spin.", "Whether the gap is direct is judged in the zone of the magnetic cell, which is twice as large as the crystal's primitive cell and folds its bands.", "HSE06 with spin–orbit coupling isn't set up here for magnets.", "Spin–orbit coupling, which is left out, splits a partly filled f shell, and may change this gap markedly.", "The remaining notes are on the crystal's structure and ground state.", "A partly filled 5f shell has several states in r²SCAN, and a calculation can end in one that is up to 0.1 eV per atom above the lowest, with another gap and another ranking of the magnetic orders.", "The ground state's moments on neptunium are the spins alone, without the orbital moments that spin–orbit coupling brings. The real moments on neptunium, and their order, may be quite different, or they may vanish.", "r²SCAN puts the filled 5f levels of neptunium too high and the empty ones too low, so the real gap may be much wider than r²SCAN's, as it was by 1.5 to 2 eV in our tests of three dioxides.", "The ground state's two gaps alone don't show whether spin–orbit coupling has inverted the bands.", "r²SCAN can choose the wrong magnetic order, or give one to a crystal that really has none."], "caution": "The crystal's structure or ground state is in some doubt; see the notes after the results.", "structure": {"cell": {"a": 4.265, "c": 10.965}, "sites": [["Cs", "1a", 0, 0, 0], ["Sr", "1b", 0, 0, 0.5], ["Np", "2h", 0.5, 0.5, 0.3073], ["O", "1d", 0.5, 0.5, 0.5], ["O", "2h", 0.5, 0.5, 0.1367], ["O", "4i", 0, 0.5, 0.3369]], "relaxed_in": "r²SCAN", "starting_structure": "a calculated one from the Alexandria database"}, "values": {"band_gap_eV": 2.25, "gap_type": "indirect", "least_direct_gap_eV": 2.32, "band_gap_with_spin_orbit_eV": null}, "ground_state": {"method": "r²SCAN", "program": "dft", "energy_above_hull_meV_per_atom": 96, "band_gap_eV": 0.38, "band_gap_with_spin_orbit_eV": 0.12, "magnetic_order": "ferromagnetic"}, "notes_on_the_results": {"notes": ["Both edges belong to the majority spin.", "The remaining notes are on the crystal's structure and ground state.", "In its magnetic order, a distortion shifts atoms by up to 0.06 Å, which is averaged out in the structure that is given."]}, "run_times": {"this_property": ["HSE06 single point with band energies, 2 runs (22 atoms, 25 k-points, bands at 6 k-points, spin-polarised): 6.7 to 19 min each on 16 vCPUs (Intel Xeon).", "PBEsol+U single point, 2 runs (22 atoms, 9 k-points, spin-polarised): 35 to 54 s each on 4 vCPUs (Intel Xeon).", "PBEsol+U search for the lowest filling of the orbitals (22 atoms, 9 k-points, spin-polarised, light settings): 7.1 min on 4 vCPUs (Intel Xeon).", "Together these used 7.4 vCPU-hours."]}}